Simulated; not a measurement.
{"formula": "Fe2Ni9Ag", "space_group": "P4/mmm", "property": "electric field gradients and quadrupole couplings", "method": {"name": "r²SCAN", "program": "our DFT code", "known_error": "In our tests on 74 crystals, none a known magnet or with a U, 83 quadrupole couplings lay typically 10% from the measured ones, but small ones can be far off, and in four salts with nearly degenerate d orbitals Fe's Mössbauer splittings were mostly 1.6 to 3 times too large."}, "notes": ["The gradients are for atoms at rest. Vzz is the tensor's principal value of largest size. A coupling is the size of eQVzz/h, for the isotope's tabulated quadrupole moment Q (Stone, IAEA, INDC(NDS)-0833, 2021). A site's number counts its element's sites in the structure's order.", "The gradient at Ni1, Ni2, Ni3 and Ni4 is less sure than the known error says. In our repeats of gradients over 0.3 × 10²¹ V/m² that passed our other checks, our DFT code's and VASP's sizes differed by over a quarter at 17 of 48 sites of Ni and 12 of 44 of Ir, against 4% of all others.", "The gradients are those of the magnetic state, whose order, uneven filling of the orbitals or slight distortion can give a site a gradient or an asymmetry that the structure's symmetry forbids. Where it makes a site's atoms differ, the largest is given. An NQR line leaves out the hyperfine field of that order, which would split it.", "The remaining notes are on the crystal's structure and ground state.", "r²SCAN puts the magnetic metals Cr, Fe and Co too low in energy beside many of their compounds, so one that has been made can seem unstable, most of all where that element is among its competing phases.", "r²SCAN can give a metal moments that are too large, or that the real one lacks, and can choose the wrong order."], "caution": "Some of these results are doubtful; see the notes after them.", "structure": {"cell": {"a": 3.56, "c": 10.67}, "sites": [["Fe", "2g", 0, 0, 0.3358], ["Ni", "1c", 0.5, 0.5, 0], ["Ni", "2e", 0, 0.5, 0.5], ["Ni", "2h", 0.5, 0.5, 0.3389], ["Ni", "4i", 0, 0.5, 0.1789], ["Ag", "1a", 0, 0, 0]], "relaxed_in": "r²SCAN", "starting_structure": "a guess, made by putting other elements into a known structure and scaling its cell"}, "values": {"sites": {"Fe": {"Vzz_1e21_V_per_m2": -0.32, "asymmetry": 0.0}, "Ni1": {"Vzz_1e21_V_per_m2": 2.46, "asymmetry": 0.0, "Vzz_axis": "along c", "isotope": "61Ni", "quadrupole_coupling_size_MHz": 9.65, "highest_NQR_line_MHz": 4.82}, "Ni2": {"Vzz_1e21_V_per_m2": 1.43, "asymmetry": 0.91, "Vzz_axis": "at right angles to c", "isotope": "61Ni", "quadrupole_coupling_size_MHz": 5.61, "highest_NQR_line_MHz": 3.17}, "Ni3": {"Vzz_1e21_V_per_m2": 0.83, "asymmetry": 0.0, "Vzz_axis": "along c", "isotope": "61Ni", "quadrupole_coupling_size_MHz": 3.25, "highest_NQR_line_MHz": 1.63}, "Ni4": {"Vzz_1e21_V_per_m2": 1.55, "asymmetry": 0.04, "Vzz_axis": "at right angles to c", "isotope": "61Ni", "quadrupole_coupling_size_MHz": 6.08, "highest_NQR_line_MHz": 3.04}, "Ag": {"Vzz_1e21_V_per_m2": null}}}, "ground_state": {"method": "r²SCAN", "program": "our DFT code", "energy_above_hull_meV_per_atom": 88, "magnetic_order": "ferromagnetic"}, "notes_on_the_results": {"notes": ["In 10²¹ V/m², Vzz comes out as +0.02 (asymmetry 0.00) at Ag. That isn't given as a value, since it changes much with the k-points.", "At Ni1, a coarser mesh of k-points changes the gradient by 6%.", "By Löwdin's projections, Ni1's d orbitals hold 8.87 electrons, and dxy + dx²−y² − (dxz + dyz)/2 − dz² is +0.06, with z along the axis of Vzz; Ni2's d orbitals hold 8.81 electrons, and dxy + dx²−y² − (dxz + dyz)/2 − dz² is +0.06, with z along the axis of Vzz; Ni4's d orbitals hold 8.84 electrons, and dxy + dx²−y² − (dxz + dyz)/2 − dz² is +0.06, with z along the axis of Vzz. These counts move charge from anions to cations, so they compare only between sites with like neighbours, and to about 0.03 electron. A positive imbalance makes Vzz more positive, but uneven p orbitals, which aren't counted, often outweigh it.", "At Fe, a coarser mesh of k-points may change the gradient by up to a quarter, or by 0.04 × 10²¹ V/m² where it is small.", "Where the asymmetry is near 1, Vzz's sign and axis say little."]}, "run_times": {"this_property": ["Our DFT code, r²SCAN single point with electric field gradients, 2 runs (12 atoms, spin-polarised): 64 s (726 k-points) and 82 s (1,296 k-points) on 16 vCPUs (Intel Xeon).", "Our DFT code, r²SCAN single point (12 atoms, 726 k-points, spin-polarised): 80 s on 16 vCPUs (Intel Xeon).", "Together these used 60 vCPU-minutes."]}}